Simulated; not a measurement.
{"formula": "RbDyS2", "space_group": "R-3m", "property": "self-trapping of a carrier as a small polaron", "of": {"carrier": "hole"}, "method": {"name": "r²SCAN+rVV10 supercell at one k-point, searched from several distortions in PBEsol, with the carrier's self-interaction avoided by taking its energy from an orbital of the distorted, neutral cell and its forces from a run with a twentieth of it, and corrected for the cell's size", "program": "VASP 6.6.1, with our DFT code for the permittivities, and pydefect 0.10.1 for the correction", "known_error": "In 34 cases in oxides and halides, of which only three were free holes, it agreed with measurement on whether a carrier traps itself."}, "notes": ["The remaining notes are on the crystal's structure and ground state.", "Dy is calculated as trivalent, with its 4f electrons held in the core, so their moment and levels are left out. Its PAW file is pslibrary's, regenerated with an added f projector that was set by agreement with VASP.", "The gap in r²SCAN+rVV10 is usually too narrow, but the 4f levels that are left out, above all Pr's and Tb's, can really lie inside a wide gap, and make the real one narrower still."], "caution": "Some of these results are doubtful; see the notes after them.", "values": {"trapping_energy_eV": 0.0}, "structure": {"cell": {"a": 4.036, "c": 22.828}, "sites": [["Rb", "3a", 0, 0, 0], ["Dy", "3b", 0, 0, 0.5], ["S", "6c", 0, 0, 0.2312]], "relaxed_in": "r²SCAN+rVV10", "starting_structure": "a measured one from the Crystallography Open Database"}, "ground_state": {"method": "r²SCAN+rVV10", "program": "our DFT code", "energy_above_hull_meV_per_atom": 0, "magnetic_order_without_4f_moments": "none"}, "notes_on_the_results": {"notes": ["The supercell has 48 atoms, and its images lie 11.3 Å apart. In that cell, at one mean-value k-point, away from Γ, VASP relaxed three starting distortions with PBEsol, and then with r²SCAN+rVV10 the lowest that stayed localised. In r²SCAN+rVV10, at that k-point, the undistorted cell's highest filled orbital is 84% on S and 13% on Dy, counting only what lies within spheres about the atoms.", "No self-trapped hole was found. Held on a pair of S that were 3.75 Å apart, it costs 0.03 eV more than a free hole at the valence-band top, and is on the verge of spreading out. So the trapping energy is given as 0, though that cost is within this method's error. A large polaron, wider than the cell, isn't ruled out.", "A starting distortion around a single atom was calculated for S, and for no other element. The 4f shell of Dy is frozen, so the hole can't go into it here. If it does in the real crystal, it is trapped more deeply."]}, "run_times": {"this_property": ["Our DFT code, r²SCAN single point, 2 runs (4 atoms): 5 s (100 k-points) and 6 s (432 k-points) on 4 vCPUs (AMD EPYC).", "Our DFT code, r²SCAN single point with band energies, 2 runs (4 atoms, 100 k-points): 5 s (bands at 8 k-points) and 6 s (bands at 68 k-points) on 4 vCPUs (AMD EPYC).", "Our DFT code, r²SCAN DFPT Γ-point phonons, permittivity and Born charges with their ground state (4 atoms, 100 k-points, 240-point k-mesh for the field's response in a reduced basis, 1,400-point k-mesh for the sum of the electric susceptibility): 2.7 min on 4 vCPUs (AMD EPYC).", "pydefect, finite-size charge corrections, 4 runs: 2 to 3 s each on 4 vCPUs (AMD EPYC), summing to 11 s."]}}